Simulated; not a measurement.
{"formula": "Nb2Ir2InSb", "space_group": "I-42d", "property": "Seebeck coefficient against doping and temperature", "of": {"carriers": "holes"}, "method": {"name": "Boltzmann equation at a constant relaxation time, on HSE06's bands with spin–orbit coupling, as our own script fitted them to its levels and r²SCAN's", "program": "The DFT code and BoltzTraP2 26.3.1", "known_error": "In our tests on 16 doped crystals with gaps under 1 eV in r²SCAN, it missed 66 measured coefficients by 20 μV/K in the median, and nine in ten by under 70."}, "notes": ["BoltzTraP2 interpolated the bands from 112 k-points that symmetry leaves distinct, and misses further points near the edges by about 2 meV.", "In an intermetallic compound of a transition metal, HSE06 can make the gap far too wide.", "Each mass is that of one parabolic band with as many holes and the same conductivity or Seebeck coefficient. Those are of the holes alone, and count the undoped crystal's own among them.", "The values without an axis are for grains of all orientations side by side.", "While one sign of carrier conducts, the coefficient depends on how the relaxation time changes with energy, and not on its length. The second set of values has scattering in proportion to the density of states, which in doped crystals missed measurements by more, nearly always falling short, and sometimes had the wrong sign.", "Doping only moves the Fermi level in the static crystal's bands, which is crude at 10²¹ per cm³. Phonon drag and polarons are left out, and whether the crystal can be so doped or so heated isn't calculated.", "The remaining notes are on the crystal's structure and ground state.", "In an intermetallic compound, boride, carbide or silicide of a transition metal, the gap in r²SCAN can be too wide as well as too narrow."], "caution": "Some of these results are doubtful; see the notes after them.", "structure": {"cell": {"a": 6.198, "c": 12.418}, "sites": [["Nb", "8c", 0, 0, 0.2465], ["Ir", "8d", 0.2589, 0.25, 0.125], ["In", "4a", 0, 0, 0], ["Sb", "4b", 0, 0, 0.5]], "relaxed_in": "r²SCAN", "starting_structure": "a calculated one from the Open Quantum Materials Database"}, "values": {"net_doping_per_cm3": [1e+18, 1e+19, 1e+20, 1e+21], "seebeck_coefficient_microvolt_per_K": {"300 K": [456, 262, 99, 54], "600 K": [560, 364, 185, 96], "900 K": [577, 452, 267, 134]}, "seebeck_coefficient_with_scattering_by_density_of_states_microvolt_per_K": {"300 K": [403, 211, 56, -44], "600 K": [490, 293, 109, -32], "900 K": [478, 358, 167, 6]}, "seebeck_coefficient_by_axis_microvolt_per_K": {"a": {"300 K": [456, 262, 98, 51], "600 K": [558, 362, 183, 92], "900 K": [586, 450, 264, 132]}, "c": {"300 K": [456, 262, 101, 72], "600 K": [570, 374, 198, 112], "900 K": [526, 468, 283, 147]}}, "conductivity_over_relaxation_time_1e18_per_ohm_m_s": {"300 K": [0.063, 0.62, 5.7, 32], "600 K": [0.053, 0.53, 4.8, 27], "900 K": [0.04, 0.37, 3.4, 22]}, "conductivity_over_relaxation_time_by_axis_1e18_per_ohm_m_s": {"a": {"300 K": [0.081, 0.81, 7.4, 40], "600 K": [0.069, 0.68, 6.2, 34], "900 K": [0.051, 0.47, 4.4, 27]}, "c": {"300 K": [0.025, 0.25, 2.3, 17], "600 K": [0.022, 0.22, 2.0, 14], "900 K": [0.018, 0.16, 1.5, 11]}}, "undoped_seebeck_coefficient_microvolt_per_K": {"600 K": -134, "900 K": -152}, "undoped_seebeck_coefficient_with_scattering_by_density_of_states_microvolt_per_K": {"600 K": -204, "900 K": -204}, "undoped_seebeck_coefficient_by_axis_microvolt_per_K": {"a": {"600 K": -30, "900 K": -81}, "c": {"600 K": -494, "900 K": -380}}, "undoped_conductivity_over_relaxation_time_1e18_per_ohm_m_s": {"600 K": 0.00035, "900 K": 0.017}, "undoped_conductivity_over_relaxation_time_by_axis_1e18_per_ohm_m_s": {"a": {"600 K": 0.00041, "900 K": 0.02}, "c": {"600 K": 0.00024, "900 K": 0.012}}, "undoped_carriers_of_each_sign_per_cm3": {"600 K": 2800000000000000.0, "900 K": 1.8e+17}, "fermi_level_below_the_valence_band_top_eV": {"300 K": [-0.07, -0.01, 0.09, 0.3], "600 K": [-0.21, -0.09, 0.06, 0.26], "900 K": [-0.38, -0.21, -0.02, 0.2]}, "conductivity_mass_in_electron_masses": {"300 K": [0.45, 0.45, 0.49, 0.88], "600 K": [0.53, 0.54, 0.59, 1.0], "900 K": [0.76, 0.77, 0.83, 1.3]}, "seebeck_mass_in_electron_masses": {"300 K": [0.75, 0.75, 0.76, 1.8], "600 K": [0.84, 0.84, 0.91, 1.7], "900 K": [1.1, 1.1, 1.2, 1.7]}, "highest_power_factor_over_relaxation_time_1e10_W_per_m_K2_s": {"300 K": 9.4, "600 K": 25, "900 K": 40}, "doping_at_that_power_factor_per_cm3": {"300 K": 1e+21, "600 K": 1e+21, "900 K": 1e+21}, "seebeck_coefficient_at_that_power_factor_microvolt_per_K": {"300 K": 54, "600 K": 96, "900 K": 134}, "with_a_coefficient_of_at_least_100_microvolt_per_K": {"highest_power_factor_over_relaxation_time_1e10_W_per_m_K2_s": {"300 K": 5.9, "600 K": 24}, "doping_at_that_power_factor_per_cm3": {"300 K": 5e+19, "600 K": 8e+20}, "seebeck_coefficient_at_that_power_factor_microvolt_per_K": {"300 K": 138, "600 K": 101}}, "gap_of_these_bands_eV": 1.0}, "ground_state": {"method": "r²SCAN", "program": "dft", "energy_above_hull_meV_per_atom": 0, "magnetic_order": "none"}, "notes_on_the_results": {"notes": ["The bands are r²SCAN's, corrected by a fit to HSE06's own levels at 35 k-points. Near the edges the fit misses a point that is left out of it by about 5 meV, on average.", "The bands have a gap of 1.00 eV, against a gap of 0.56 eV in r²SCAN with spin–orbit coupling. HSE06 was made self-consistent on a thin k-mesh, which can widen a narrow gap by about 0.05 eV.", "Within 0.3 eV of their top, the valence bands have maxima at Γ (one valley, shared by 2 bands), at the zone-boundary point k = (0.5, 0.5, 0) (2 valleys, 0.25 eV lower) and at the zone-boundary point k = (0.5, 0.5, 0) (2 valleys, 0.27 eV lower). Here k is in the reciprocal axes of the conventional cell. Valleys with a barrier of under 15 meV between them count as one.", "The undoped crystal's own electrons and holes change the coefficient by 10 μV/K or more up to 10¹⁸ per cm³ at 900 K, and the second set's often at heavier doping and lower temperature too. Those values hang on the gap, and on giving electrons and holes the same relaxation time.", "The undoped values hang on the gap, and the coefficient above all on the assumption that electrons and holes have the same relaxation time. At 600 K they hold only for a perfect crystal, since a real one's defects can outnumber so few carriers. At 300 K the gap is too wide for the sums to give them.", "The highest power factor is sought among the dopings of 10¹⁷ to 10²¹ per cm³ that give the coefficient the carriers' own sign, and leave the Fermi level within 0.5 eV of the gap. At 300, 600 and 900 K it is still rising at one of those limits. At 300 and 600 K its coefficient is under 100 μV/K in size, so the carriers' own conduction of heat would leave a poor thermoelectric."]}, "run_times": {"this_property": ["r²SCAN+SOC single point with band energies, 5 runs (12 atoms, 75 k-points): from 12 s (bands at 3 k-points) to 38 s (bands at 60 k-points) on 16 vCPUs (AMD EPYC), summing to 2.0 min.", "Gaussian-process model of a hybrid's correction to the bands, 3 runs: 2 s each on 4 vCPUs (AMD EPYC), summing to 6 s.", "HSE06+SOC single point with band energies, 3 runs (12 atoms, 16 k-points, light settings): from 2.2 min (bands at 9 k-points) to 3.4 min (bands at 12 k-points) on 16 vCPUs (AMD EPYC), summing to 8.7 min.", "BoltzTraP2, band interpolation and Boltzmann transport (12 atoms, 30 bands, 112 irreducible k-points): 16 s on 4 vCPUs (AMD EPYC).", "BoltzTraP2, band interpolation and search for valleys (12 atoms, 30 bands, 112 irreducible k-points): 7 s on 4 vCPUs (AMD EPYC).", "Together these used 2.9 vCPU-hours."]}}